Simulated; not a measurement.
{"formula": "Ca3Mn2Si4O14", "space_group": "C2/c", "property": "magnetic ground state among collinear orders", "method": {"name": "r²SCAN+U (U = 1.7 eV on Mn)", "program": "dft", "known_error": "On oxides and halides with a U in our tests, it told rightly whether a magnet has a net moment or is an antiferromagnet in 158 of 184, missed measured ordered moments by 0.3 μB on average, and gave an order to 10 of 11 that really have none. Its competing phases and elements may have used one too. Put on one zero, their energies agreed within 0.13 meV per atom in nine of ten, but about one magnetic run in fifty ended in another state."}, "notes": ["The moments are spins alone, and a site's is that within a sphere whose radius is about 0.4 of its atom's shortest bond.", "A label such as Mn1 counts that element's sites, in the structure's order.", "The measured crystal that matches it was made under high pressure, and may be only metastable at normal pressure.", "In our tests on oxides, the gap in r²SCAN with a U missed measured ones by 0.5 eV on average, and was about as often too wide as too narrow."], "caution": "Some of these results are doubtful; see the notes after them.", "values": {"magnetic_order": "ferromagnetic", "kind_of_order_is_decided_in_this_method": false, "net_moment_μB_per_formula_unit": 8.0, "magnetisation_T": 0.34, "site_moments_μB": {"Mn1": 3.29, "Mn2": 3.33, "O4": 0.05}, "list_of_orders": [{"order": "spins opposed in none of the Mn1–Mn2 pairs at 3.00 Å, all at 6.51 Å and half of the Mn2–Mn2 pairs at 7.12 Å", "energy_meV_per_magnetic_atom": 0.0}, {"order": "spins opposed in none of the Mn1–Mn2 pairs at 3.00 Å, none at 6.51 Å and all of the Mn2–Mn2 pairs at 7.12 Å", "energy_meV_per_magnetic_atom": 0.0}, {"order": "parallel spins", "energy_meV_per_magnetic_atom": 0}, {"order": "spins opposed in all of the Mn1–Mn2 pairs at 3.00 Å, none at 6.51 Å and half of the Mn2–Mn2 pairs at 7.12 Å", "energy_meV_per_magnetic_atom": 31}]}, "structure": {"cell": {"a": 16.909, "b": 7.645, "c": 10.04, "beta": 123.01}, "sites": [["Ca", "4e", 0, 0.342, 0.25], ["Ca", "8f", 0.1971, 0.0331, 0.459], ["Mn", "4a", 0, 0, 0], ["Mn", "4e", 0, 0.7859, 0.25], ["Si", "8f", 0.1265, 0.3414, 0.6452], ["Si", "8f", 0.1774, 0.2878, 0.1577], ["O", "8f", 0.0519, 0.4045, 0.6873], ["O", "8f", 0.0659, 0.0385, 0.7177], ["O", "8f", 0.0873, 0.2088, 0.4974], ["O", "8f", 0.1028, 0.1608, 0.0175], ["O", "8f", 0.1666, 0.4903, 0.0924], ["O", "8f", 0.1821, 0.289, 0.321], ["O", "8f", 0.2207, 0.2739, 0.8156]], "relaxed_in": "r²SCAN+U (U = 1.7 eV on Mn)", "starting_structure": "a measured one from the Crystallography Open Database"}, "ground_state": {"method": "r²SCAN+U", "program": "dft", "energy_above_hull_meV_per_atom": 7}, "notes_on_the_results": {"notes": ["By their coarse meshes of k-points, the list's energies can be several meV off.", "The magnetic order is undecided, since the lowest states are too close to rank with confidence. One of them has opposed spins and no net moment, and the values are for another.", "This is the lowest state found from 12 collinear starts. The list's distances and energies, per Mn, are from rougher runs with fewer k-points, on the structure relaxed from parallel spins. With the full k-points, and relaxed only where that promised a gain, the best other state lies within 0.1 meV per Mn of it. The list leaves out further states, from +7.5 up.", "The electrons with a U may settle in several states, and this is the lowest that a search found in this cell."]}}